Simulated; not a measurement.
{"formula": "Y2SiCl2", "space_group": "P-3m1", "property": "effective masses", "method": {"name": "r²SCAN+rVV10 without spin–orbit coupling or phonons, as the bare bands' conductivity masses, averaged over each edge's carriers at 300 K", "program": "The DFT code and BoltzTraP2 26.3.1", "known_error": "Our tests don't cover masses that fail their checks, or that are from a gap under 0.1 eV."}, "notes": ["Carrier masses, by BoltzTraP2 on the DFT code's bands in r²SCAN+rVV10 without spin–orbit coupling, whose gap is 0.07 eV. They are averaged over the carriers in all of a band edge's valleys at 300 K, with one relaxation time. The figures in these notes are only a guide, and aren't given as values."], "caution": "Some of these results are doubtful; see the notes after them.", "structure": {"cell": {"a": 4.048, "c": 9.184}, "sites": [["Y", "2d", "1/3", "2/3", 0.1759], ["Si", "1a", 0, 0, 0], ["Cl", "2d", "1/3", "2/3", 0.6546]], "relaxed_in": "r²SCAN+rVV10", "starting_structure": "a calculated one from the Open Quantum Materials Database"}, "values": {"electron_mass_mₑ": null, "hole_mass_mₑ": null}, "ground_state": {"method": "r²SCAN+rVV10", "program": "dft", "energy_above_hull_meV_per_atom": 0, "magnetic_order": "none"}, "notes_on_the_results": {"notes": ["Electrons, whose edge lies at M: 0.20 mₑ in the ab plane and 1.08 along c, with a harmonic mean of 0.28. Their density-of-states mass, with all bands and valleys, is 1.01 mₑ. At the edge's own wavevector, the next band lies 2.64 eV higher. Among the states within 0.1 eV of the edge, that vertical distance falls to about 2.46 eV.", "Holes, whose edge lies at Γ: 0.67 mₑ in the ab plane and 21.1 along c, with a harmonic mean of 0.99. Their density-of-states mass, with all bands and valleys, is 2.42 mₑ. Two bands meet at the edge, to within 5 meV.", "With a gap under 0.1 eV the masses are unsure, since a slight error in the levels could close it, or change a light mass greatly.", "The remaining notes are on the crystal's structure and ground state.", "In r²SCAN+rVV10, a gap as narrow as this crystal's is often half the real one, or less."]}, "run_times": {"this_property": ["r²SCAN+rVV10 single point with band energies, 2 runs (5 atoms, 243 k-points): 6 s (bands at 202 k-points) and 7 s (bands at 58 k-points) on 4 vCPUs (Intel Xeon).", "r²SCAN+rVV10 single point with band energies, 3 runs (5 atoms, 243 k-points): from 5 s (bands at 247 k-points) to 6 s (bands at 320 k-points) on 16 vCPUs (AMD EPYC), summing to 16 s.", "BoltzTraP2, band interpolation and Boltzmann transport (5 atoms, 3 bands, 467 irreducible k-points): 8 s on 4 vCPUs (AMD EPYC).", "Together these used 5.7 vCPU-minutes."]}}